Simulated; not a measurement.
{"formula": "AlNbO4", "space_group": "C2/m", "property": "point defect", "of": {"defect": "F on O's site", "site": ["O", "4i", 0.1409, 0, 0.0265]}, "method": {"name": "HSE06 supercell at one k-point, with the atoms held where r²SCAN left them after a search in PBEsol, and corrected for its size", "program": "VASP 6.6.1, with our DFT code for the band gap and the permittivities, and pydefect 0.10.1 for the correction", "known_error": "Twenty donors' levels were 0.13 eV from measured ones on average, but the eight deeper than 0.1 eV were 0.3 off and the worst 1.2."}, "notes": ["Only the nearest neighbours are listed, so longer bonds may be left out.", "In such a compound of Nb, HSE06's gap may be too wide as well as too narrow, and the levels' depths err with it.", "The remaining notes are on the crystal's structure and ground state.", "In a wide-gap oxide of Ti, V, Nb, Ta, Mo or W, the gap in r²SCAN is typically 0 to 15% below the measured edge of absorption, by our tests."], "structure": {"cell": {"a": 12.135, "b": 3.766, "c": 6.482, "beta": 107.77}, "sites": [["Al", "4i", 0.2021, 0, 0.3235], ["Nb", "4i", 0.1047, 0, 0.7369], ["O", "4i", 0.0572, 0, 0.3624], ["O", "4i", 0.1409, 0, 0.0265], ["O", "4i", 0.2631, 0, 0.6418], ["O", "4i", 0.3575, 0, 0.2964]], "relaxed_in": "r²SCAN", "starting_structure": "a calculated one from the Materials Project"}, "values": {"host_band_gap_eV": 5.12, "stable_charges": [1, 0], "transition_levels": [{"charges": "+1/0", "above_valence_band_eV": 3.93, "below_conduction_band_eV": 1.18}]}, "ground_state": {"method": "r²SCAN", "program": "our DFT code", "energy_above_hull_meV_per_atom": 0, "magnetic_order": "none"}, "notes_on_the_results": {"notes": ["Charges from +1 to −1 were calculated, in a supercell of 96 atoms whose images lie 9.9 Å apart. There, at one mean-value k-point, away from Γ, VASP relaxed ten defect structures with PBEsol, and then, with r²SCAN, the best at each charge that the defect held. A relaxation stops, often at its first step in the second functional, once it is predicted to gain under 4 meV more in the first or 8 meV in the second, and that gain is counted. One that runs out of steps may have up to 50 meV left. The size correction (after Kumagai and Oba) uses a static permittivity of 9.6 to 15.5 by axis. Of three sites it is on the one that is lowest at a charge of +1, by 0.08 and 0.59 eV in PBEsol. Its other charges were started only there, and on another site its levels may differ. Of the four sites that O has, only three were calculated.", "VASP then ran HSE06 on two of the defect's structures and on the perfect cell, with the atoms held. Those are the states that were stable in r²SCAN or might become so, and the hybrid hasn't tested any other charge. The valence-band top is the perfect cell's highest level, moved by r²SCAN's step from its k-point to the true top, and the gap of 5.1 eV is HSE06's by our DFT code.", "As the Fermi level rises through the gap, the defect's charge goes from +1 to 0. (+1/0) lies 3.93 eV above the valence-band top and 1.18 eV below the conduction-band bottom. No negative state was found to be stable in the gap.", "Counting from the valence-band top, the study from r²SCAN's energies, in the same gap, has (+1/0) at 4.01 eV.", "At a charge of +1, it has 1 Al at 1.87 Å and 1 Nb at 2.02 Å, where O had 1 Nb at 1.79 Å and 1 Al at 1.84 Å. At a charge of 0, with one unpaired electron and 76% of the atoms' spin on one Nb, it has 1 Al at 1.82 Å and 1 Nb at 2.07 Å, where O had 1 Nb at 1.79 Å and 1 Al at 1.84 Å."]}, "run_times": {"this_property": ["Our DFT code, r²SCAN single point (12 atoms, 72 k-points): 6 s on 4 vCPUs (AMD EPYC).", "Our DFT code, HSE06 single point with band energies (12 atoms, 36 k-points, bands at 6 k-points): 28 s on 16 vCPUs (AMD EPYC).", "Our DFT code, r²SCAN single point with band energies (12 atoms, 128 k-points, bands at 4 k-points): 8 s on 4 vCPUs (AMD EPYC).", "Our DFT code, r²SCAN DFPT Γ-point phonons, permittivity and Born charges with their ground state (12 atoms, 72 k-points, further k-points of its own for the field's response): 14 s on 16 vCPUs (AMD EPYC).", "pydefect, finite-size charge corrections, 11 runs: 2 to 3 s each on 4 vCPUs (Intel Xeon), summing to 24 s.", "Its runs, timed or not, include those on the perfect crystal, and the semilocal search for the defect's structures."]}}